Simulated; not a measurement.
{"formula": "Ag2MgCoF6", "space_group": "P2_1/c", "property": "refractive index and optical absorption", "method": {"name": "r²SCAN+U by independent particles, moved to HSE06's gap, without excitons, local fields, phonons or spin–orbit coupling", "program": "dft", "known_error": "We have no test on magnets, and in our tests on 54 other crystals with direct gaps over 1.2 eV, it missed the refractive index measured below the gap by 3% on average."}, "notes": ["In a magnet one shift for all transitions is crude, and those within an ion's own shell, which colour many such crystals, are missing.", "The onsets share the error of HSE06's gap. In our tests on 44 magnetic insulators of 3d metals, HSE06 missed the measured gap, mostly an edge of absorption, by 0.7 eV on average, and was usually too wide.", "The remaining notes are on the crystal's structure and ground state.", "In our tests on five chlorides and bromides, the gap in r²SCAN with a U was up to 1.5 eV too narrow. We have tested no fluoride, whose gap may be several eV too narrow.", "r²SCAN+U can choose the wrong magnetic order, or give one to a crystal that really has none."], "caution": "The crystal's structure or ground state is in some doubt; see the notes after the results.", "structure": {"cell": {"a": 5.594, "b": 5.583, "c": 9.615, "beta": 125.43}, "sites": [["Ag", "4e", 0.2439, 0.0238, 0.7504], ["Mg", "2a", 0, 0, 0], ["Co", "2d", 0.5, 0, 0.5], ["F", "4e", 0.1757, 0.2273, 0.4563], ["F", "4e", 0.2296, 0.7223, 0.4594], ["F", "4e", 0.3263, 0.0149, 0.246]], "relaxed_in": "r²SCAN+U (U = 2.3 eV on Co)", "starting_structure": "a calculated one from the Alexandria database"}, "values": {"refractive_index_at_long_wavelengths": 1.63, "electronic_permittivity": 2.64, "refractive_index_at_589_nm": 1.64, "birefringence_at_long_wavelengths": 0.002, "birefringence_at_589_nm": 0.002, "abbe_number": 48, "onset_of_direct_absorption_at_1_per_μm_eV": 4.25, "onset_above_band_gap_eV": 1.02, "onset_of_direct_absorption_at_10_per_μm_eV": 6.36, "direct_absorption_at_589_nm_per_μm": 0, "efficiency_of_an_ideal_solar_cell_0.5_μm_thick_by_direct_absorption_percent": 0.1}, "ground_state": {"method": "r²SCAN+U", "program": "dft", "energy_above_hull_meV_per_atom": 2, "magnetic_order": "antiferromagnetic", "kind_of_order_is_decided_in_this_method": false}, "notes_on_the_results": {"notes": ["Every transition is moved up by 0.94 eV, which makes the least direct gap 3.26 eV, as in HSE06. That is also its band gap, to within 0.02 eV.", "The transition across r²SCAN+U's least direct gap, at Γ, is forbidden or nearly so: its Kane energy 2|p|²/m is under 0.01 eV. The first transition at that point whose mean Kane energy is 1 eV or more lies 2.99 eV higher.", "Direct absorption that is under 1 per μm, but can still matter in a thick piece, begins at the least direct gap of 3.26 eV.", "Some polarisation reaches 1 per μm at 4.19 eV, and at 4.30 eV all of them do, a spread of 0.11 eV. The first polarisation lies at 3° from a and the last nearly perpendicular to the ab plane, 89° apart.", "The remaining notes are on the crystal's structure and ground state.", "The magnetic order is undecided, since the lowest states are too close to rank with confidence.", "The gap depends on the order: in r²SCAN+U and on the same k-points, another state, with a net moment of 3.0 μB per formula unit, has a gap that is 0.07 eV narrower."]}, "run_times": {"this_property": ["HSE06 single point with band energies (20 atoms, 36 k-points, bands at 6 k-points, spin-polarised): 1.7 min on 16 vCPUs (AMD EPYC).", "r²SCAN+U single point with independent-particle optics (20 atoms, 150 k-points, 75-point k-mesh for the optics, 173 bands, k·p interpolation between the k-points, spin-polarised): 93 s on 16 vCPUs (AMD EPYC).", "r²SCAN+U single point with independent-particle optics (20 atoms, 150 k-points, 1 k-point for the optics, 38 empty bands, spin-polarised): 90 s on 16 vCPUs (AMD EPYC).", "Together these used 77 vCPU-minutes."]}}